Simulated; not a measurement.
{"formula": "CrTiTaO6", "space_group": "P4_2nm", "property": "lattice thermal conductivity", "of": {"temperature_K": 600}, "method": {"name": "the phonons' Boltzmann equation with three-phonon, four-phonon and isotope scattering but none by spins, and wave-like tunnelling between branches, on forces from r²SCAN+U", "program": "The DFT code, phono3py 4.13 and FourPhonon 1.3, with our own scripts for the force constants", "known_error": "Our test against measurement left out runs that failed such a check."}, "notes": ["The crystal is taken as perfectly ordered, and any mixing of its elements on one kind of site, as in a solid solution, would usually lower the conductivity, and greatly if their masses differ widely.", "Wavevectors q are in the reciprocal axes of the conventional cell.", "The values leave out spin–orbit coupling.", "The remaining notes are on the crystal's structure and ground state.", "In our tests on oxides, the gap in r²SCAN with a U missed measured ones by 0.5 eV on average, and was about as often too wide as too narrow.", "r²SCAN+U can choose the wrong magnetic order, or give one to a crystal that really has none."], "caution": "Some of these results are doubtful; see the notes after them.", "values": {"conductivity_W_per_m_K": null}, "structure": {"cell": {"a": 4.631, "c": 9.005}, "sites": [["Cr", "2a", 0, 0, 0], ["Ti", "2a", 0, 0, 0.3313], ["Ta", "2a", 0, 0, 0.667], ["O", "4c", 0.1951, 0.1951, 0.4992], ["O", "4c", 0.1949, 0.1949, 0.1687], ["O", "4c", 0.1985, 0.1985, 0.8316]], "relaxed_in": "r²SCAN+U (U = 1 eV on Cr and 1.4 eV on Ti)", "starting_structure": "a calculated one from the Materials Project"}, "ground_state": {"method": "r²SCAN+U", "program": "dft", "energy_above_hull_meV_per_atom": 0, "magnetic_order": "antiferromagnetic"}, "notes_on_the_results": {"notes": ["The conductivity isn't settled, since the mesh of phonons is too coarse for it.", "The solution itself came to 3.46 W/(m K), as a mean over directions. That and the figures below may be far off, and count as no values. The force constants were fitted to the forces in 40 randomly displaced supercells, with Born charges found by perturbation theory with PBEsol+U, on the crystal as relaxed in that, with a U of 2.8 eV on Cr.", "By direction, the solution came to 3.13 W/(m K) in the plane of a and b, and 4.13 along c.", "The forces are those of the antiferromagnetic state that was calculated, at 0 K. Its spins then have less symmetry than the crystal, so the fit averages the force constants over their domains, and misses the harmonic forces by 1.0%. Heat that the spins carry is left out, and so is their scattering of phonons. That scattering would lower the lattice's part, above all where the spins are disordered. In our test at 300 K, MnF₂, MnO and MnTe, and NiO and Fe₂O₃ with a U, came out at 0.7 to 1.4 times their measured conductivities, but Cr₂O₃ at 3.4 times.", "The heat capacity is 3.54 MJ/(m³ K). In displacements as large as classical thermal motion's, the cubic forces are 20% of the harmonic ones. The strongest bonds set that figure, which says little of a loosely held atom. Over all the modes, most of which carry little heat, the phonons' widths are on average 7.6% of their frequencies. Four-phonon collisions make 19% of the scattering of those that carry the heat.", "Half of the heat is carried by phonons below 83 cm⁻¹, and nine tenths below 277, in a spectrum that reaches 841. Half is carried by free paths of over 16 nm, in modes that hold 0.33% of the heat capacity. Half is carried by phonons that are faster than 3.5 km/s, and half by those that live longer than 2.8 ps. These medians follow whichever modes still carry the heat, so more scattering can raise them.", "By frequency, in steps of 50 cm⁻¹ from zero, the shares of the heat are 29, 35, 15, 5, 4, 4 and 3%, with 5% above 350. By branch, counted from the lowest at each wavevector, the first 6 carry 23, 9, 11, 8, 26 and 2%, and the other 48 together 21%.", "These are the 8 modes with the largest shares of the heat on this mesh of 405 wavevectors, each with its number of equivalent wavevectors, its frequency, speed and lifetime, and their joint share: branch 1 at q = (1/9, 0, 0), ×4, 34 cm⁻¹, 4.0 km/s, 33 ps, 8.7%; branch 5 at q = (1/9, 0, 1/5), ×8, 83 cm⁻¹, 7.3 km/s, 5.7 ps, 8.2%; branch 5 at q = (0, 0, 1/5), ×2, 63 cm⁻¹, 8.3 km/s, 15 ps, 7.4%; branch 1 at q = (1/9, 0, 1/5), ×8, 43 cm⁻¹, 3.6 km/s, 13 ps, 4.4%; branch 1 at q = (1/9, 1/9, 0), ×4, 32 cm⁻¹, 2.7 km/s, 40 ps, 4.0%; branch 1 at q = (0, 0, 1/5), ×2, 31 cm⁻¹, 3.8 km/s, 31 ps, 3.4%; branch 2 at q = (0, 0, 1/5), ×2, 31 cm⁻¹, 3.8 km/s, 31 ps, 3.4%; branch 5 at q = (1/9, 1/9, 1/5), ×8, 104 cm⁻¹, 6.2 km/s, 2.5 ps, 2.4%. The modes nearest Γ also stand for the longer waves that the mesh misses, so their shares, and those of the lowest frequencies, depend on the mesh. The four-phonon rates are sampled at random, so the lifetime and share of a mode that is scattered mostly that way can be far off.", "It would be 22% higher without four-phonon scattering, the same with one isotope of each element, and the same by relaxation times, which treat every collision as resisting the flow. Tunnelling between modes gives 29% of it, or 0.99 W/(m K), which is left out of the shares of the heat above. Our own correction for the longest sound waves, which phono3py's mesh samples poorly, gives 13% of the conductivity. In grains of 100 nm, whose walls scatter every phonon, it is 2.82 W/(m K), or 82% as much. That includes 0.99 W/(m K) of tunnelling, which was calculated again with the walls' scattering added to the modes' widths. Of the heat in those grains, tunnelling aside, half is carried below 96 cm⁻¹ and nine tenths below 307, and the lowest three branches carry 36%. With tunnelling, the conductivity within such a grain is 2.62 W/(m K) along a, 2.62 along b and 3.21 along c. Tunnelling isn't calculated again for the mean values without four-phonon scattering and with one isotope of each element, but is held at 0.99 W/(m K).", "By the fitted force constants, the lowest optical mode at Γ is 52 cm⁻¹, moving the atoms mostly perpendicular to c, with 77% of its kinetic energy on Ta and 22% on Ti; and the lowest mode of the waves that double the cell, at M, is 52 cm⁻¹, moving the atoms mostly perpendicular to c, with 77% of its kinetic energy on Ta and 21% on Ti. A mode can be low because its atoms are heavy, so these shares needn't show which atom is held most loosely.", "At 600 K its phonons are strongly damped. Heat then also shifts their frequencies, which is left out, and can change the value by a third or more.", "A separate calculation of its harmonic spectrum, by frozen waves, found no imaginary mode at its own wavevectors."]}, "run_times": {"this_property": ["Drawing of randomly displaced supercells: 3 s on 4 vCPUs (AMD EPYC).", "r²SCAN+U single point, 44 runs (spin-polarised): from 24 s (108 atoms, 4 k-points) to 96 s (180 atoms, 4 k-points) on 16 vCPUs (AMD EPYC), summing to 36 min.", "PBEsol+U single point (36 atoms, 24 k-points, spin-polarised): 29 s on 4 vCPUs (AMD EPYC).", "PBEsol+U single point (36 atoms, 108 k-points, spin-polarised): 29 s on 16 vCPUs (AMD EPYC).", "PBEsol+U relaxation (36 atoms, 24 k-points, spin-polarised, 5 steps): 18 s on 16 vCPUs (AMD EPYC).", "PBEsol+U single point with band energies, 3 runs (36 atoms, 108 k-points, spin-polarised): from 32 s (bands at 10 k-points) to 78 s (bands at 71 k-points) on 16 vCPUs (AMD EPYC), summing to 2.9 min.", "PBEsol+U DFPT permittivity and Born charges with their ground state (36 atoms, 54 k-points, further k-points of its own for the field's response, spin-polarised): 93 s on 16 vCPUs (AMD EPYC).", "phono3py and FourPhonon, phonon Boltzmann transport with three-phonon scattering and randomly sampled four-phonon processes, after a fit of force constants to given forces (18 atoms, 405 three-phonon q-points): 2.9 min on 16 vCPUs (Intel Xeon).", "Together these used 12 vCPU-hours."]}}